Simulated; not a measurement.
{"formula": "K2TlCdCl5", "space_group": "Immm", "property": "orbital make-up of the electronic states", "method": {"name": "r²SCAN+rVV10, with Löwdin's projections of the states", "program": "our DFT code", "known_error": "In our tests on 61 crystals, our DFT code and VASP agreed within 0.05 eV on a centre and 1 point on a share nine times in ten, but another choice of orbitals often changes a share by 10 to 60% of itself, and typically moves a centre by 0.1 eV, or by 0.3 for an early metal's d and 0.7 for a metal's p."}, "notes": ["Our DFT code projects the states on free atoms' orbitals, made orthogonal by Löwdin's method, and our own script averages over energy, so counts and shares are approximate.", "A shell's centre is the mean energy of the middle 80% of its filled states, over all its element's atoms, and its marks are the means around their 10% and 90% points. Its count includes its share of the bonds, so a formally empty shell has one too.", "In our tests against measurement (in arXiv:1505.05245 and arXiv:2007.11150), r²SCAN put the d states of Zn and Cd 1.6 to 3.2 eV too high.", "Energies are from the valence-band top, and states are counted down to −17 eV. A shell may have gaps between its marks, so its centre is a mean and needn't be a level. Weight in a distant band can pull a mark far out, and the centre too.", "The shares of the highest filled and the lowest empty state are means over any states that are degenerate with them. Those within 0.3 eV can differ, since a flatter band nearby can outweigh that state.", "The rest of the states lies in shells that aren't named, such as most elements' outer s, or in no orbital, as between the atoms. Most metals' empty p shells aren't projected on, so their neighbours' counts and shares take in part of that weight.", "These states are calculated without spin–orbit coupling, which would split Tl 6p.", "The remaining notes are on the crystal's structure and ground state.", "Without spin–orbit coupling, the gap in r²SCAN+rVV10 of a halide of Tl or Pb is typically about 10% too narrow.", "With spin–orbit coupling a gap in r²SCAN+rVV10 is usually too narrow, so it needn't be nearer the real one than the gap without."], "structure": {"cell": {"a": 5.004, "b": 7.23, "c": 14.8}, "sites": [["K", "4i", 0, 0, 0.2948], ["Tl", "2b", 0, 0.5, 0.5], ["Cd", "2d", 0.5, 0, 0.5], ["Cl", "2c", 0.5, 0.5, 0], ["Cl", "8l", 0, 0.2477, 0.1278]], "relaxed_in": "r²SCAN+rVV10", "starting_structure": "a calculated one from the Alexandria database"}, "values": {"filled_shells": {"K 3p": {"electrons_per_atom": 6.0, "centre_eV": -11.55, "lower_mark_eV": -11.6, "upper_mark_eV": -11.5}, "Tl 6s": {"electrons_per_atom": 2.0, "centre_eV": -3.28, "lower_mark_eV": -3.8, "upper_mark_eV": -0.8}, "Tl 6p": {"electrons_per_atom": 0.6, "centre_eV": null, "lower_mark_eV": null, "upper_mark_eV": -1.0}, "Cd 4d": {"electrons_per_atom": 10.0, "centre_eV": -6.58, "lower_mark_eV": -6.9, "upper_mark_eV": -5.8}, "Cl 3p": {"electrons_per_atom": 5.7, "centre_eV": -1.21, "lower_mark_eV": -2.9, "upper_mark_eV": -0.4}}, "shares_within_0.3_eV_of_the_valence_band_top_percent": {"Cl 3p": 94, "Cd 4d": 5, "the rest": 1}, "shares_within_0.3_eV_of_the_conduction_band_bottom_percent": {"Tl 6p": 62, "Cl 3p": 7, "the rest": 31}, "shares_of_the_highest_filled_state_percent": {"Cl 3p": 96, "Cd 4d": 3, "the rest": 1}, "shares_of_the_lowest_empty_state_percent": {"Tl 6p": 65, "Cl 3p": 4, "the rest": 31}}, "ground_state": {"method": "r²SCAN+rVV10", "program": "our DFT code", "energy_above_hull_meV_per_atom": 57, "magnetic_order": "none"}, "notes_on_the_results": {"notes": ["Part of Tl 6p lies far down, among the s bands, which pull its lower mark down to −13.7 eV, and can pull its centre too, which comes out at −3.57 eV, so neither is given as a value.", "The highest energy at which K 3p holds most of the states is −11.41 eV, and the next band begins 1.65 eV above that."]}, "run_times": {"this_property": ["Our DFT code, r²SCAN+rVV10 single point with density of states (9 atoms, 6×6×6 k-mesh, 12×12×12 k-mesh for the density of states): 45 s on 16 vCPUs (Intel Xeon)."]}}